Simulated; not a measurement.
{"fragment": "SiH3SiHSiH3", "formula": "Si3H7", "covered_by": "iPr-amd*, 2 in the cell, or 1.3 a nm²", "abbreviations": {"iPr-amd": "N,N'-diisopropylacetamidinate, C8H17N2"}, "face": "NiSi(111)", "about": "Part of a network of reactions for the thermal atomic layer deposition of NiSi on itself. The slab was cut from the crystal at rev-vdW-DF2's lattice (a = 5.156, b = 3.364, c = 5.600 Å), and is 8.2 Å thick, with its lowest 57% of atoms held and Ni and Si outermost. In rev-vdW-DF2 it had the lowest surface energy, by only 1 to 3%, of 39 endings of 9 low-index faces that aren't polar, each in its smallest cell, at chemical potentials midway between those of the film's equilibria with its two neighbouring solids. In rev-vdW-DF2's tests of this slab with Cl, CO and an adatom, a finer k-mesh than the energies' moved an energy of adsorption by up to 0.01 eV (0.8%), a wider cell (where the site was the same) by 0.009 eV (0.7%), and more held layers by 0.03 eV (2.3%), where the percentages are of those energies' mean size.", "method": "Plane-wave PAW DFT in our DFT code. rev-vdW-DF2 made the structures and vibrations, from starts that learned potentials proposed, and r²SCAN+rVV10, optB88-vdW and RPBE are single points on those structures. optB88-vdW is close kin to rev-vdW-DF2, so their agreement shows little. RPBE has no dispersion, so it binds large fragments too weakly, to the slab and to each other. A star marks what is adsorbed. Energies are electronic, with no zero-point energy unless they say so. PET-MAD ran with D3 dispersion. The slab is Ni56Si64, with its lowest 68 atoms held, in a cell of 1.54 nm² by 27.5 Å, with a dipole correction. Its k-mesh is 2×2 shifted for structures and 3×3 shifted for energies, which are extrapolated from a Gaussian smearing of 0.2 eV. Each energy had a search for lower electronic states. rev-vdW-DF2's also tested for a magnet, and the other methods have spin only where it found one. In a bond or a structure the slab's atoms are marked (s) and the layer's (l), and z is from the slab's highest atom under the layer alone. Atoms count as bonded within 1.22 times the sum of their covalent radii plus 0.1 Å, and hollows of different stacking aren't told apart. Wavenumbers are with the slab held still, so by the reduced mass the stretch of a bond to one of its atoms is too low, by up to about half where that atom is much the lighter. The layer is held still too, so the stretch of a heavy atom's bond to one of its light atoms can be several times too low. The layer's copies are spectators, and whatever the equation names is added to them. Every structure has that same count, which stay whole on the slab but are arranged anew, and its energy is taken against the layer alone, as its own search arranged it, which needn't be the lowest way. What is added can squeeze the spectators into the rest of a small cell, which can cost more than on a wide face at this coverage. Only a metal atom that is added, bare or in a complex, may bond to spectators, and not if one of its ligands is their like. Any other bond to one counts as another species, and so as another step. Whether such a layer would form, or last at a process's temperature, isn't tested here.", "the_layer_alone_in_rev-vdW-DF2": {"copies_by_their_bonds": {"N to 1 Ni; N to 1 Si": 2}}, "known_errors": ["Against 9 binding energies of H, O and small molecules on Ru, Rh and Ir, derived from measurements, the mean absolute error was 0.33 eV (29% of the mean size) in rev-vdW-DF2, 0.49 (43%) in r²SCAN+rVV10, 0.33 (29%) in optB88-vdW and 0.29 (25%) in RPBE. In rev-vdW-DF2, all of them were too strong. RPBE's error is mostly that of NH₃ and two alkanes, which it binds too weakly or not at all. In rev-vdW-DF2, 7 differences between them of over 0.2 eV (0.61 on average) were 25% off, and 100% had the right sign. So rev-vdW-DF2 missed our pass mark (0.2 eV and 25%, with differences under 50% off and 85% right in sign). Trends between faces are barely tested. No measured case had a halogen, a precursor or a large ligand, or was on Mo or a compound.", "That check is of clean faces. Among spectators only two values were checked, water's binding among O on Ru and CO's barrier to burning among O on Rh (with 0.44 of a layer, against the measured 0.5), and the mean absolute error was 0.18 eV (20% of the mean size) in rev-vdW-DF2, 0.33 (37%) in r²SCAN+rVV10, 0.18 (21%) in optB88-vdW and 0.27 (30%) in RPBE. These are too few for a pass.", "A lower arrangement may exist. A fragment that is no step's reactant has seldom had such a start.", "Of 161 random states and tops on covered faces, a search twice as long from another seed found one lower by over 0.1 eV for 29 (18%), by 1.12 eV at most, and only a higher one for 25. It found one for 1 of the 2 that had none.", "In 14 random cases with no spin in the narrower cells, VASP's r²SCAN+rVV10 gave the saddles' heights over their two ends within 0.008 eV of this program's on average (1.0% of their mean size), and 0.04 eV at worst."], "search": "The learned potential PET-MAD relaxed 64 starts, and then 32 changes to the lowest. Some were set aside, as it broke up (2 starts); a spectator broke up (1 start). Another learned potential relaxed the lowest again. DFT relaxed 4 of the proposed structures.", "reaction": "3 SiH4(g) → SiH3SiHSiH3* + 2.5 H2(g)", "its_energy_eV": {"covered": {"rev-vdW-DF2": -0.94, "r²SCAN+rVV10": -1.08, "optB88-vdW": -1.01, "RPBE": 0.83, "range": "1.91 eV, 198% of their mean size (0.14 eV without RPBE)", "signs": "differ, but only by RPBE's"}, "clean": {"rev-vdW-DF2": -1.17, "r²SCAN+rVV10": -1.23, "optB88-vdW": -1.2, "RPBE": -0.31}}, "rise_from_the_clean_face_eV": {"rev-vdW-DF2": 0.23, "r²SCAN+rVV10": 0.15, "optB88-vdW": 0.19, "RPBE": 1.14, "range": "0.99 eV, 232% of their mean size (0.08 eV without RPBE)", "signs": "agree"}, "in_rev-vdW-DF2": {"bonded": "Si to 1 Si", "bonded_on_the_clean_face": "Si to 1 Si", "bonds_to_the_slab_Å": {"Si5–Si(s)": [2.37]}, "own_bonds_Å": {"Si1–H2": 1.5, "Si1–H3": 1.49, "Si1–H4": 1.5, "Si1–Si5": 2.36, "Si5–H6": 1.51, "Si5–Si7": 2.36, "Si7–H8": 1.5, "Si7–H9": 1.49, "Si7–H10": 1.5}, "bader_charge_e": -0.15, "bader_charges_e": {"Si1": 1.87, "Si5": 0.66, "Si7": 1.87}, "work_function_eV": {"the_layer_alone": 3.34, "with_it": 3.57}, "wavenumbers_cm-1": "69 74 87 100 107 131 170 235 245 402 409 461 477 495 544 645 656 822 848 895 902 905 915 2071 2085 2094 2139 2148 2152 2160", "to_the_nearest_spectators_Å": ["Si7–H(l) 2.84", "Si1–H(l) 3.18"], "structure_Å": "Si1 0.00 0.00 2.93; H2 1.45 0.32 2.78; H3 -0.77 1.03 2.18; H4 -0.34 0.16 4.38; Si5 -0.37 -2.25 2.31; H6 -1.49 -2.78 3.17; Si7 1.63 -3.13 3.18; H8 1.43 -3.58 4.61; H9 2.16 -4.30 2.42; H10 2.69 -2.07 3.19; Si(s) -0.58 -2.73 0.00; H(l) -0.26 -5.24 2.94; H(l) 1.34 2.60 4.17"}, "notes": ["Some of the clean face's values are from a cell of another width."], "doubts": ["Some of these results are doubtful; see the notes after them."], "notes_on_the_results": {"doubts": ["In rev-vdW-DF2 1 of 4 starts of SiH3SiHSiH3* didn't stay as they were. The lowest of those became SiH3SiHSiH2* + H*, 0.72 eV below the given state, which may be short-lived."]}, "run_times": ["a search for a fragment's layers with the learned potential PET-MAD (228 atoms): 4,192 s on 16 vCPUs (AMD EPYC).", "anneals by molecular dynamics, and relaxations with a learned potential, and not DFT (174 atoms): 88 s on one shared H100.", "relaxations with a learned potential, and not DFT, 2 runs (174 to 184 atoms): 2 s each on one shared H100.", "rev-vdW-DF2 relaxation of a slab in our DFT code, 8 runs (174 to 184 atoms): 237 to 865 s each on 16 vCPUs (AMD EPYC).", "rev-vdW-DF2 single point on a slab in our DFT code, with a search for lower electronic states, 3 runs (174 to 184 atoms): 90 to 1,047 s each on 16 vCPUs (AMD EPYC, Intel Xeon).", "a search for a fragment's poses with the learned potential PET-MAD (130 atoms): 757 s on 16 vCPUs (AMD EPYC).", "a search for a fragment's poses among spectators with the learned potential PET-MAD (184 atoms): 1,753 s on 16 vCPUs (Intel Xeon).", "r²SCAN+rVV10 single point on a slab in our DFT code, with a search for lower electronic states, 2 runs (174 to 184 atoms): 445 to 541 s each on 16 vCPUs (AMD EPYC, Intel Xeon).", "optB88-vdW single point on a slab in our DFT code, with a search for lower electronic states, 2 runs (174 to 184 atoms): 154 to 398 s each on 16 vCPUs (AMD EPYC, Intel Xeon).", "RPBE single point on a slab in our DFT code, with a search for lower electronic states, 2 runs (174 to 184 atoms): 85 to 115 s each on 16 vCPUs (AMD EPYC).", "rev-vdW-DF2 force constants of an adsorbate by finite differences in our DFT code, 2 runs (184 atoms): 830 to 908 s each on 16 vCPUs (AMD EPYC)."]}